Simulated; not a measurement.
{"formula": "Mg5InAl2", "space_group": "I4/mcm", "property": "optical response and colour of a metal", "method": {"name": "r²SCAN", "program": "dft", "known_error": "In our tests on 21 metals, its reflectance near 633 nm missed the measured one by 4 percentage points in the median, but by 19 to 28 in copper, TiN and AuAl₂, and in an earlier test by 38 in VN."}, "notes": ["The spectrum is that of independent particles, without local fields or spin–orbit coupling. The free electrons' damping isn't calculated, but taken as 0.1 eV. The transitions between bands are smeared by 0.1 eV, and their lifetimes, which would smooth peaks and dips, are left out.", "A reflectance is a flat surface's at normal incidence, and the colour is that of its mirror reflection in daylight. They and ε are means over polarisations. The film is free-standing and has that mean ε, and the sunlight is AM1.5G. The sphere is far smaller than the wavelength, and a value for a range is a mean over photon energy.", "The lowest plasmon is taken as the first energy at which ε₁ rises through zero with an ε₂ under 2, or under 5 if that zero is sharp. The strongest peak of energy loss can lie far higher. Over 8 eV ε₁ often grazes zero, so the plasmon can be many eV wide, and another zero could have counted. Its energy hasn't been tested against measurement."], "structure": {"cell": {"a": 7.209, "c": 13.446}, "sites": [["Mg", "4c", 0, 0, 0], ["Mg", "16l", 0.1629, 0.6629, 0.1502], ["In", "4a", 0, 0, 0.25], ["Al", "8h", 0.3718, 0.8718, 0]], "relaxed_in": "r²SCAN", "starting_structure": "a calculated one from the Alexandria database"}, "values": {"unscreened_plasma_energy_of_free_electrons_eV": 5.51, "least_unscreened_plasma_energy_over_polarisations_eV": 5.44, "polarisation_of_plasmon_and_onset": "none, as they are those of the mean ε", "lowest_plasmon_eV": 12.06, "interband_onset_eV": null, "reflectance_percent": {"450 nm": 82, "550 nm": 83, "633 nm": 82, "650 nm": 82}, "permittivity_at_633_nm": {"ε1": -30, "ε2": 20}, "interband_ε2": {"0.5 eV": 167, "0.75 eV": 105, "1 eV": 72, "1.25 eV": 48, "1.5 eV": 35, "2 eV": 19, "3 eV": 6.7, "5 eV": 1.4}, "plasmonic_quality_−ε1/ε2_at_633_nm": 1.5, "colour_CIELAB": {"L*": 93, "a*": 0, "b*": 1, "C*": 1}, "sunlight_absorbed_by_an_opaque_piece_percent": 17, "daylight_through_a_10_nm_film_percent": 17, "width_of_hyperbolic_range_eV": 0.0, "absorption_of_a_small_sphere_in_water_um2_per_um3": {"400 to 700 nm": 7.5, "700 to 1350 nm": 1.8}, "mean_interband_ε2_from_800_to_2500_nm": 78}, "ground_state": {"method": "r²SCAN", "program": "dft", "energy_above_hull_meV_per_atom": 83, "magnetic_order": "none"}, "notes_on_the_results": {"notes": ["The free electrons' plasma energy is 5.51 eV (5.4 across c and 5.7 along c). With the transitions between bands, the lowest plasmon lies at 12.06 eV, where the mean ε₁ rises through zero and ε₂, with the free electrons' part, is 0.08.", "The mean ε₂ of the transitions between bands is already over 1 at 0.3 eV, the lowest energy that is looked at, so no onset is given. A clear window, in which it stays under 1 just above the plasmon, is looked for only where the plasmon lies under 5 eV.", "At 633 nm, depending on the polarisation, it reflects 83% across c and 80% along c, a contrast of 3 points.", "The absorption of a small sphere of it in water has no strong, clear peak between 0.5 and 5 eV, but rises to 157 μm² per μm³ by 5 eV. The sphere's plasmon needs ε₁ near −3.5 and a small ε₂."]}, "run_times": {"this_property": ["r²SCAN single point with independent-particle optics (16 atoms, 200 k-points, 100-point k-mesh for the optics, 172 bands, k·p interpolation between the k-points): 2.2 min on 4 vCPUs (Intel Xeon)."]}}